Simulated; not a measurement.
{"formula": "K2SnSi6O15", "space_group": "P-1", "property": "relaxed structure and formation energy", "method": {"name": "r²SCAN", "program": "dft", "known_error": "On oxides and halides in our tests, it missed measured formation enthalpies by 0.07 eV per atom and volumes by 1% on average. Its competing phases and elements may have used any of our builds. Put on one zero, their energies agreed within 0.13 meV per atom in nine of ten, but about one magnetic run in fifty ended in another state."}, "notes": ["A learned potential took the relaxation's first steps, and DFT finished it. No distortion of lower symmetry was looked for, except any that an order of spins or orbitals brings, so the crystal may be unstable against one.", "The values with spin–orbit coupling rest on a further run, with no atom moved. All the others leave it out.", "The hull is built from a list of measured and predicted phases of these elements, in the same method. Most of those were relaxed by a learned potential and then loosely by DFT, which in a few left the potential's cell as it was.", "A label such as Si1 counts that element's sites, in the structure's order.", "The formation energy is relative to bcc K, grey Sn, diamond Si and O₂ molecules.", "Our list of phases has no other structure of this formula, so none was compared.", "The gap in r²SCAN is typically 20 to 30% too narrow, by our tests."], "values": {"formation_energy_eV_per_atom": -2.816, "energy_above_hull_meV_per_atom": 0, "cohesive_energy_eV_per_atom": 5.97, "band_gap_eV": 5.17, "gap_is_direct": false, "least_direct_gap_eV": 5.47, "density_g_per_cm3": 3.08, "volume_Å3_per_atom": 13.6, "magnetic_order": "none", "formation_energy_with_spin_orbit_eV_per_atom": -2.815, "band_gap_with_spin_orbit_eV": 5.17, "least_direct_gap_with_spin_orbit_eV": 5.47, "dimensions_of_bonding": 3, "is_polar": false, "nearest_neighbours_Å": {"Si–O": 1.58, "Sn–O": 2.03, "K–O": 2.74}, "neighbours": {"K": "12 O at 2.74 to 3.57 Å and 5 Si at 3.50 to 3.73 Å [1 more O at 3.96 Å]", "Sn": "6 O (2 at 2.03, 2 at 2.05 and 2 at 2.06 Å) [SnO₆ octahedron, angles 84 to 96°]", "Si1, Si2 and Si3": "4 O at 1.58 to 1.64 Å [SiO₄ tetrahedron, angles 103 to 115°]", "O1": "2 Si at 1.62 Å (180° apart)", "O2": "1 Si at 1.58 Å, 1 Sn at 2.03 Å (Si–O–Sn 145°) and 1 K at 2.79 Å", "O3, O7 and O8": "2 Si at 1.62 to 1.64 Å (128 to 149° apart) and 1 K at 2.91 to 3.11 Å", "O4": "1 Si at 1.59 Å, 1 Sn at 2.05 Å (Si–O–Sn 131°) and 2 K at 3.42 and 3.57 Å", "O5": "2 Si at 1.63 Å (145° apart) and 2 K at 2.94 and 3.24 Å", "O6": "1 Si at 1.60 Å, 1 Sn at 2.06 Å (Si–O–Sn 130°) and 2 K at 2.74 and 2.93 Å"}, "shortest_distances_of_other_pairs_Å": {"Si–Si": 2.94, "Sn–Si": 3.31, "K–Sn": 3.8, "K–K": 3.99}, "lowest_mixture_of_other_formulas": [{"formula": "K2SnSi3O9", "space_group": "P6_3/m", "share_of_atoms": 0.625, "formation_energy_eV_per_atom": -2.683, "structure_is_from": "the Materials Project"}, {"formula": "SiO2", "space_group": "P3_221", "share_of_atoms": 0.375, "formation_energy_eV_per_atom": -3.021, "structure_is_from": "the Materials Project"}], "energy_above_that_mixture_meV_per_atom": -6}, "structure": {"cell": {"a": 6.962, "b": 7.325, "c": 7.59, "alpha": 99.57, "beta": 105.78, "gamma": 112.98}, "sites": [["K", "2i", 0.2935, 0.7174, 0.8108], ["Sn", "1a", 0, 0, 0], ["Si", "2i", 0.1517, 0.8361, 0.3708], ["Si", "2i", 0.3053, 0.1946, 0.7463], ["Si", "2i", 0.3147, 0.4995, 0.3166], ["O", "1h", 0.5, 0.5, 0.5], ["O", "2i", 0.1078, 0.2775, 0.1981], ["O", "2i", 0.1156, 0.2675, 0.6591], ["O", "2i", 0.1894, 0.9151, 0.1946], ["O", "2i", 0.2191, 0.6513, 0.4005], ["O", "2i", 0.2773, 0.1113, 0.9238], ["O", "2i", 0.2928, 0.0166, 0.5779], ["O", "2i", 0.449, 0.6038, 0.1835]], "relaxed_in": "r²SCAN", "before_relaxation": {"source": "a guess, made by putting other elements into another crystal's structure, and relaxing or resizing it with learned potentials", "space_group": "P-1", "cell": {"a": 6.977, "b": 7.312, "c": 7.598, "alpha": 99.38, "beta": 105.8, "gamma": 112.86}, "sites": [["K", "2i", 0.2925, 0.7183, 0.8176], ["Sn", "1a", 0, 0, 0], ["Si", "2i", 0.1515, 0.8354, 0.3694], ["Si", "2i", 0.304, 0.1942, 0.7445], ["Si", "2i", 0.3155, 0.4997, 0.3166], ["O", "1h", 0.5, 0.5, 0.5], ["O", "2i", 0.1101, 0.278, 0.1986], ["O", "2i", 0.1154, 0.2698, 0.6611], ["O", "2i", 0.1892, 0.9129, 0.1923], ["O", "2i", 0.2205, 0.6519, 0.4012], ["O", "2i", 0.2749, 0.1078, 0.9205], ["O", "2i", 0.29, 0.018, 0.5741], ["O", "2i", 0.4505, 0.6052, 0.1843]]}}, "notes_on_the_results": {"notes": ["Through its 6 O, Sn shares corners with 6 Si. Through its 4 O, each Si shares corners with 1 Sn and 3 Si (Si–O–Si 128 to 180°). That count leaves out K.", "The relaxed crystal is itself among the listed phases, one built by analogy with a form of K₂TiSi₆O₁₅.", "No moments survive from a start with parallel spins.", "The band gap is indirect, from the zone-boundary point k = (−0.5, 0.5, 0.5) to Γ. The least direct gap lies at a point near k = (0, 0.06, 0.03). Here k is in the reciprocal axes of the conventional cell."]}, "run_times": {"relaxation_and_ground_state": ["The learned potential PET-MAD, first guess at the structure, which DFT may not use (24 atoms): 20 s on 4 vCPUs (Intel Xeon).", "r²SCAN single point, 2 runs (24 atoms): 10 s (150 k-points) and 21 s (36 k-points, spin-polarised) on 16 vCPUs.", "r²SCAN single point (24 atoms, 3×3×3 k-mesh): 32 s on 4 vCPUs (Intel Xeon).", "r²SCAN relaxation (24 atoms, 36 k-points, 5 steps): 6 s on 16 vCPUs (AMD EPYC).", "r²SCAN single point with band energies, 3 runs (24 atoms, 36 k-points): from 4 s (bands at 15 k-points) to 24 s (bands at 125 k-points) on 16 vCPUs, summing to 38 s.", "r²SCAN+SOC single point with band energies (24 atoms, 3×3×3 k-mesh, bands at 14 k-points): 20 s on 16 vCPUs (AMD EPYC).", "Together these used 29 vCPU-minutes."]}}